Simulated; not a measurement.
{"formula": "Ti5Rh3", "space_group": "P4/mmm", "property": "plasma frequency and Fermi velocity", "method": {"name": "r²SCAN", "program": "The DFT code and BoltzTraP2 26.3.1", "known_error": "In our tests on 28 metals, its plasma frequencies missed the measured ones by 13% in the median and were mostly too high, most of all in the magnets Fe and FeSn, at 1.7 and 2.6 times the measured."}, "notes": ["BoltzTraP2 interpolated the bands from 1024 irreducible k-points. The sums over the Fermi surface are at 300 K, without spin–orbit coupling. The plasma frequency is Drude's, unscreened. All electrons are taken to have one mean free path λ, which isn't calculated. Correlations that make electrons heavier are left out."], "structure": {"cell": {"a": 3.072, "c": 12.821}, "sites": [["Ti", "1a", 0, 0, 0], ["Ti", "2g", 0, 0, 0.2438], ["Ti", "2h", 0.5, 0.5, 0.377], ["Rh", "1b", 0, 0, 0.5], ["Rh", "2h", 0.5, 0.5, 0.1177]], "relaxed_in": "r²SCAN", "starting_structure": "a calculated one from the Alexandria database"}, "values": {"plasma_frequency_eV": 3.38, "rms_fermi_velocity_1e5_m_per_s": 3.12, "resistivity_times_mean_free_path_1e-16_ohm_m2": 14.6, "lowest_plasma_frequency_eV": 1.73, "highest_plasma_frequency_eV": 3.95, "resistivity_times_mean_free_path_along_best_axis_1e-16_ohm_m2": 10.9, "resistivity_times_mean_free_path_along_worst_axis_1e-16_ohm_m2": 45.8}, "ground_state": {"method": "r²SCAN", "program": "dft", "energy_above_hull_meV_per_atom": 11, "magnetic_order": "none"}, "notes_on_the_results": {"notes": ["The plasma frequency is 3.95 eV in the ab plane and 1.73 along c, with a root mean square of 3.38. On their own k-mesh, these sums have 0.68 states per eV and atom at the Fermi level.", "The resistivity times λ is 10.9 × 10⁻¹⁶ Ω m² in the ab plane and 45.8 along c, with a harmonic mean of 14.6."]}, "run_times": {"this_property": ["r²SCAN single point with band energies, 2 runs (8 atoms, 507 k-points): 16 s (bands at 84 k-points) and 22 s (bands at 180 k-points) on 4 vCPUs (AMD EPYC).", "r²SCAN single point with band energies, 5 runs (8 atoms, 507 k-points): from 9 s (bands at 396 k-points) to 16 s (bands at 1,024 k-points) on 16 vCPUs (AMD EPYC), summing to 54 s.", "BoltzTraP2, band interpolation and Boltzmann transport, 4 runs (8 atoms, 8 bands): from 4 s (84 irreducible k-points) to 12 s (1,024 irreducible k-points) on 4 vCPUs (AMD EPYC), summing to 25 s.", "Together these used 19 vCPU-minutes."]}}